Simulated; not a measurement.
{"formula": "Na(C2H5O2N)(NO3)", "space_group": "Cc", "property": "Seebeck coefficient against doping and temperature", "of": {"carriers": "holes"}, "method": {"name": "Boltzmann equation at a constant relaxation time, on r²SCAN's bands with spin–orbit coupling", "program": "The DFT code and BoltzTraP2 26.3.1", "known_error": "In our only tests with gaps over 1 eV in r²SCAN, on three oxides and TiCoSb, whose gaps reach 2.2 eV, it fell short of all 14 measured coefficients, typically by a third."}, "notes": ["BoltzTraP2 interpolated the bands from 96 k-points that symmetry leaves distinct, and misses further points near the edges by about 1 meV.", "Each mass is that of one parabolic band with as many holes and the same conductivity or Seebeck coefficient.", "While one sign of carrier conducts, the coefficient depends on how the relaxation time changes with energy, and not on its length. The second set of values has scattering in proportion to the density of states, which in doped crystals missed measurements by more, nearly always falling short, and sometimes had the wrong sign.", "The highest power factor is sought among the dopings of 10¹⁷ to 10²¹ per cm³ that give the coefficient the carriers' own sign, and leave the Fermi level within 0.5 eV of the gap.", "Doping only moves the Fermi level in the static crystal's bands, which is crude at 10²¹ per cm³. Phonon drag and polarons are left out, and whether the crystal can be so doped or so heated isn't calculated.", "The remaining notes are on the crystal's structure and ground state.", "The gap in r²SCAN is typically 20 to 30% too narrow, by our tests."], "caution": "Some of these results are doubtful; see the notes after them.", "values": {"net_doping_per_cm3": [1e+18, 1e+19, 1e+20, 1e+21], "seebeck_coefficient_microvolt_per_K": {"300 K": [686, 488, 289, 92], "600 K": [735, 536, 338, 138], "900 K": [761, 563, 364, 163]}, "seebeck_coefficient_with_scattering_by_density_of_states_microvolt_per_K": {"300 K": [674, 475, 277, 78], "600 K": [717, 518, 319, 115], "900 K": [741, 542, 343, 140]}, "seebeck_coefficient_by_axis_microvolt_per_K": {"best conducting": {"300 K": [684, 485, 287, 99], "600 K": [742, 544, 345, 146], "900 K": [768, 569, 371, 170]}, "second": {"300 K": [688, 489, 291, 85], "600 K": [726, 528, 329, 126], "900 K": [753, 554, 355, 154]}, "third": {"300 K": [829, 630, 430, 226], "600 K": [849, 650, 450, 233], "900 K": [838, 639, 440, 230]}}, "conductivity_over_relaxation_time_1e18_per_ohm_m_s": {"300 K": [0.0072, 0.071, 0.71, 6.4], "600 K": [0.0057, 0.057, 0.56, 4.9], "900 K": [0.0043, 0.043, 0.43, 3.7]}, "conductivity_over_relaxation_time_by_axis_1e18_per_ohm_m_s": {"best conducting": {"300 K": [0.011, 0.11, 1.1, 9.7], "600 K": [0.0089, 0.089, 0.88, 7.9], "900 K": [0.0069, 0.069, 0.68, 6.1]}, "second": {"300 K": [0.011, 0.11, 1.1, 9.5], "600 K": [0.0082, 0.082, 0.81, 6.8], "900 K": [0.006, 0.059, 0.59, 5.0]}, "third": {"300 K": [2.7e-05, 0.00027, 0.0028, 0.052], "600 K": [6.4e-05, 0.00064, 0.0066, 0.082], "900 K": [7.5e-05, 0.00075, 0.0076, 0.081]}}, "fermi_level_below_the_valence_band_top_eV": {"300 K": [-0.16, -0.1, -0.03, 0.06], "600 K": [-0.35, -0.23, -0.11, 0.03], "900 K": [-0.57, -0.39, -0.21, -0.01]}, "conductivity_mass_in_electron_masses": {"300 K": [3.9, 3.9, 4.0, 4.4], "600 K": [4.9, 4.9, 5.0, 5.7], "900 K": [6.5, 6.5, 6.6, 7.5]}, "seebeck_mass_in_electron_masses": {"300 K": [4.4, 4.4, 4.3, 3.3], "600 K": [3.2, 3.2, 3.2, 2.7], "900 K": [2.7, 2.6, 2.6, 2.3]}, "highest_power_factor_over_relaxation_time_1e10_W_per_m_K2_s": {"300 K": 8.0, "600 K": 10, "900 K": 10}, "doping_at_that_power_factor_per_cm3": {"300 K": 4e+20, "600 K": 6e+20, "900 K": 7e+20}, "seebeck_coefficient_at_that_power_factor_microvolt_per_K": {"300 K": 177, "600 K": 188, "900 K": 197}, "gap_of_these_bands_eV": 3.88}, "structure": {"cell": {"a": 14.257, "b": 5.23, "c": 9.041, "beta": 119.05}, "sites": [["Na", "4a", 0, 0.2454, 0], ["C", "4a", 0.2216, 0.3073, 0.7894], ["C", "4a", 0.2416, 0.4084, 0.2853], ["O", "4a", 0.0083, 0.0333, 0.277], ["O", "4a", 0.1835, 0.2959, 0.1479], ["O", "4a", 0.3158, 0.3088, 0.4169], ["O", "4a", 0.4831, 0.2378, 0.9551], ["O", "4a", 0.4901, 0.0542, 0.7456], ["N", "4a", 0.2855, 0.1978, 0.9607], ["N", "4a", 0.4938, 0.2529, 0.8253], ["H", "4a", 0.1369, 0.271, 0.7438], ["H", "4a", 0.2436, 0.2099, 0.7039], ["H", "4a", 0.2473, 0.2233, 0.0324], ["H", "4a", 0.2989, 0.0034, 0.9513], ["H", "4a", 0.3584, 0.2875, 1.0208]], "relaxed_in": "r²SCAN", "starting_structure": "a measured one from the Crystallography Open Database"}, "ground_state": {"method": "r²SCAN", "program": "dft", "energy_above_hull_meV_per_atom": 343, "magnetic_order": "none"}, "notes_on_the_results": {"notes": ["The bands have a gap of 3.88 eV, against a gap of 3.88 eV without spin–orbit coupling.", "Within 0.3 eV of their top, the valence bands have maxima at Γ (one valley) and at a point near k = (0.52, 0, −0.49) (2 valleys, in one spin–orbit branch, 0.17 eV lower). Here k is in the reciprocal axes of the conventional cell. Valleys with a barrier of under 15 meV between them count as one. Where the coupling parts the spins, a valley that is named for a point may lie beside it.", "The values without an axis are for grains of all orientations side by side. In so low a symmetry the axes are the conductivity's principal ones, which are found anew at each doping and temperature. It can conduct under 5% as well along the third as it does at best, so the coefficient there is of little use."]}, "run_times": {"this_property": ["r²SCAN+SOC single point with band energies, 2 runs (30 atoms, 36 k-points): 32 s (bands at 43 k-points) and 55 s (bands at 81 k-points) on 16 vCPUs (AMD EPYC).", "BoltzTraP2, band interpolation and Boltzmann transport (30 atoms, 16 bands, 96 irreducible k-points): 5 s on 4 vCPUs (Intel Xeon).", "BoltzTraP2, band interpolation and search for valleys (30 atoms, 16 bands, 96 irreducible k-points): 2 s on 4 vCPUs (Intel Xeon).", "Together these used 24 vCPU-minutes."]}}